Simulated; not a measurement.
{"formula": "Ca6CuIn5", "space_group": "Cmmm", "property": "electric field gradients and quadrupole couplings", "method": {"name": "r²SCAN", "program": "dft", "known_error": "In our tests on 74 crystals, 83 quadrupole couplings of various elements lay typically 10% from the measured ones, and within 25% four times in five, though small ones can be far off."}, "notes": ["The gradients are for atoms at rest. Vzz is the tensor's principal value of largest size. A coupling is the size of eQVzz/h, for the isotope's tabulated quadrupole moment Q (Stone, IAEA, INDC(NDS)-0833, 2021). A site's number counts its element's sites in the structure's order.", "Spin–orbit coupling is left out, which can move the gradients at and beside In. In our tests it moved some heavy elements' by next to nothing, and Bi's in Bi₂Se₃ by over half."], "caution": "Some of these results are doubtful; see the notes after them.", "values": {"sites": {"Ca1": {"Vzz_1e21_V_per_m2": -0.21, "asymmetry": 0.89, "isotope": "43Ca", "quadrupole_coupling_size_MHz": 0.209, "highest_NQR_line_MHz": 0.041}, "Ca2": {"Vzz_1e21_V_per_m2": -0.49, "asymmetry": 0.12, "isotope": "43Ca", "quadrupole_coupling_size_MHz": 0.488, "highest_NQR_line_MHz": 0.104}, "Cu": {"Vzz_1e21_V_per_m2": -0.77, "asymmetry": 0.26, "Vzz_axis": "along c", "isotope": "63Cu", "quadrupole_coupling_size_MHz": 4.09, "highest_NQR_line_MHz": 2.07}, "In1": {"Vzz_1e21_V_per_m2": -6.85, "asymmetry": 0.17, "isotope": "115In", "quadrupole_coupling_size_MHz": 128, "highest_NQR_line_MHz": 21.3}, "In2": {"Vzz_1e21_V_per_m2": -1.67, "asymmetry": 0.51, "isotope": "115In", "quadrupole_coupling_size_MHz": 31.1, "highest_NQR_line_MHz": 5.07}, "In3": {"Vzz_1e21_V_per_m2": 1.1, "asymmetry": 0.28, "isotope": "115In", "quadrupole_coupling_size_MHz": 20.6, "highest_NQR_line_MHz": 3.4}}}, "structure": {"cell": {"a": 5.343, "b": 16.055, "c": 7.65}, "sites": [["Ca", "4k", 0, 0, 0.2388], ["Ca", "8n", 0, 0.3401, 0.2456], ["Cu", "2b", 0.5, 0, 0], ["In", "2c", 0.5, 0, 0.5], ["In", "4i", 0, 0.1724, 0], ["In", "4j", 0, 0.1702, 0.5]], "relaxed_in": "r²SCAN", "starting_structure": "a calculated one from the Alexandria database"}, "ground_state": {"method": "r²SCAN", "program": "dft", "energy_above_hull_meV_per_atom": 47, "magnetic_order": "none"}, "notes_on_the_results": {"notes": ["At Cu, a coarser mesh of k-points changes the gradient by 19%.", "By Löwdin's projections, Cu's d orbitals hold 9.80 electrons, and dxy + dx²−y² − (dxz + dyz)/2 − dz² is 0.00, with z along the axis of Vzz. These counts move charge from anions to cations, so they compare only between sites with like neighbours, and to about 0.03 electron. A positive imbalance makes Vzz more positive, but uneven p orbitals, which aren't counted, often outweigh it.", "At Ca1, Ca2, In1, In2 and In3, a coarser mesh of k-points may change the gradient by up to a quarter, or by 0.04 × 10²¹ V/m² where it is small.", "Where the asymmetry is near 1, Vzz's sign and axis say little."]}, "run_times": {"this_property": ["r²SCAN single point with electric field gradients, 2 runs (12 atoms): 11 s (270 k-points) and 18 s (560 k-points) on 16 vCPUs (AMD EPYC).", "r²SCAN single point (12 atoms, 270 k-points): 17 s on 16 vCPUs (AMD EPYC).", "Together these used 12 vCPU-minutes."]}}